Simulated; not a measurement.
{"material": "amorphous Ge₄₆In₁₆Se₃₈", "nominal_atomic_percent": {"Ge": 46.0, "In": 16.0, "Se": 38.0}, "how_its_cells_were_made": "A learned potential (a NEP) cooled 6 melts of about 100 atoms (starting temperature 1200 K) at 0.7 K/ps, under 0.3 GPa, and another, PET-MAD, annealed them. VASP, in r²SCAN+rVV10 without spin, then relaxed each glass's atoms and volume at 0 K. The melts were cooled under a load, which was chosen to bring six trial glasses near their measured densities. So fast a quench leaves more disorder than a real glass has, and the composition may really crystallise or unmix.", "cells": 6, "density": {"method": "The volume that VASP's r²SCAN+rVV10 gave after the learned potential's quench.", "known_error": "It was about 4% under the measured density in 32 chalcogenide glasses and films.", "g_per_cm3": 5.3}, "thermal_conductivity": {"method": "Calculated by the harmonic theory of Allen and Feldman, in r²SCAN+rVV10 without spin, by our plane-wave PAW DFT code. That relaxed each cell's atoms again at its volume, to 0.003 eV/Å, and found its force constants by perturbation theory, at 300 eV and Γ. They were interpolated to 4×4×4 wavevectors. The long-ranged forces of the Born charges are left out in every cell, and the levels there are smeared by 0.05 eV. A mode's diffusivity sums its couplings to the others by the heat flux, and we gave that sum's delta function a Gaussian's standard deviation of 0.4 to 0.44 meV, which is four spacings of the lower half of the modes. The modes have Bose–Einstein statistics, and the structure is frozen at every temperature. Anharmonicity, the long free paths of sound waves, any electrons' heat and a film's interfaces are left out.", "known_error": "It usually reads low, and it failed its check on changes. For about 35 chalcogenide glasses and films at room temperature, it gave a median of about 0.75 of the measured value, and 0.6 to 1.15 for eight in ten. Most bulk selenides read about 0.7, as did Ge₂Sb₂Te₅, the best-measured film, while one laboratory's films and two Te-rich glasses mostly read high. It followed the changes among bulk Ge–Ga–Se glasses, but among like tellurides it did worse than assuming none. Other temperatures are unchecked, and many such glasses soften or crystallise below 600 K.", "numerical_tests": "In tests on about ten chalcogenide cells, another k-point moved the value at 300 K by up to 4%, and the recommended 500 eV by about 1% at most. Leaving out the Born charges' forces lowered it by 2 to 6%. VASP's force constants, with our own sum, gave 7% more in one cell. Twice the atoms moved GeSe₂'s by −1 ± 3%.", "cautions": ["Some of these results are doubtful; see the notes after them."], "at_300_k_w_per_m_k": 0.235, "its_standard_error_over_the_cells": 0.004, "by_cell_at_300_k_w_per_m_k": {"1": 0.241, "2": 0.221, "3": 0.245, "4": 0.242, "5": 0.229, "6": 0.232}, "thermal_diffusivity_at_300_k_mm2_per_s": 0.153, "by_temperature_w_per_m_k": {"100 K": 0.205, "150 K": 0.222, "200 K": 0.229, "250 K": 0.233, "300 K": 0.235, "400 K": 0.237, "500 K": 0.238, "600 K": 0.239}, "notes_on_the_results": {"cautions": ["In cell 1, some interpolated modes away from Γ are imaginary, and are left out.", "Cell 4: Its response to a field was very uneven, or off by over 10% by the program's estimate, so it was run again without the field."]}}, "minimum_thermal_conductivity": {"method": "Cahill and Pohl's formula, for comparison, with the speeds of sound from Voigt's averages of VASP's r²SCAN+rVV10 elastic constants. For those a learned potential proposed how the ions follow a strain.", "known_error": "It reads high. For about 35 chalcogenides, the value at 300 K was a median 1.3 times the measured one, and 1.1 to 2.1 for eight in ten. Such cells' Young's moduli average about 14% under the measured ones, so the speeds are probably a little low.", "longitudinal_and_transverse_speeds_km_per_s": [3.34, 1.83], "at_300_k_w_per_m_k": 0.43, "at_high_temperature_w_per_m_k": 0.45}, "thermodynamics": {"method": "Our harmonic sums over the same r²SCAN+rVV10 modes of our DFT code, at constant volume.", "known_error": "They weren't checked against measurements. They leave out anharmonicity, expansion, the glass transition and the configurational entropy.", "heat_capacity_j_per_g_k": {"100 K": 0.215, "150 K": 0.256, "200 K": 0.275, "250 K": 0.285, "300 K": 0.291, "400 K": 0.297, "500 K": 0.3, "600 K": 0.301}, "vibrational_entropy_at_300_k_j_per_k_and_mole_of_atoms": 40.1, "zero_point_energy_mev_per_atom": 26.1}, "vibrations": {"method": "Our sums over the same harmonic r²SCAN+rVV10 modes and Allen–Feldman diffusivities of our DFT code, with the cells pooled. A participation ratio is 1 where all atoms share a mode's energy equally.", "known_error": "They weren't checked against measurements. In four cells of various glasses, VASP's wavenumbers agreed within about 5 cm⁻¹ (root mean square). So small a cell describes the lowest band poorly, and overstates a localised mode's participation ratio.", "columns": ["per cent of the modes", "their mean diffusivity in mm²/s", "per cent of the conductivity at 300 K", "their mean participation ratio at Γ"], "by_wavenumber_per_cm": {"0 to 20": [0.9, 0.892, 5.6, 0.13], "20 to 40": [6.1, 0.335, 14.1, 0.31], "40 to 60": [10.6, 0.266, 19.3, 0.42], "60 to 80": [11.8, 0.232, 18.6, 0.5], "80 to 100": [10.4, 0.181, 12.8, 0.48], "100 to 120": [7.5, 0.142, 7.2, 0.37], "120 to 140": [6.0, 0.131, 5.3, 0.31], "140 to 160": [6.2, 0.114, 4.6, 0.28], "160 to 180": [6.5, 0.092, 3.9, 0.29], "180 to 200": [6.3, 0.071, 2.9, 0.26], "200 to 220": [6.5, 0.051, 2.1, 0.22], "220 to 240": [6.7, 0.038, 1.6, 0.2], "240 to 260": [7.2, 0.034, 1.5, 0.18], "260 to 280": [4.9, 0.018, 0.5, 0.12], "280 to 300": [2.2, 0.01, 0.1, 0.07], "300 to 320": [0.2, 0.0, 0.0, 0.03]}}, "run_times": ["r²SCAN+rVV10 relaxation, perturbation theory and Allen–Feldman sums in our DFT code, 6 runs (100 atoms): 646 to 815 s each on 16 vCPUs (AMD EPYC).", "r²SCAN+rVV10 relaxation, perturbation theory with a field and Allen–Feldman sums in our DFT code (100 atoms): 814 s on 16 vCPUs (AMD EPYC)."]}